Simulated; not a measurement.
{"material": "amorphous Nb₀.₉Sc₀.₁O₂.₄ on GaN", "family": "amorphous insulators on GaN and silicon carbide", "design": {"channel": "GaN", "host": "Nb", "guest": "Sc", "share": 0.1, "nitrogen": 0}, "what": "one periodic stack of amorphous Nb₀.₉Sc₀.₁O₂.₄ and GaN(0001), with two interfaces", "formula": "Ga120Nb27Sc3H18N120O81", "method": "Quenched from the melt with the learned potential PET-MAD, and partly relaxed in r²SCAN with the channel's inner planes held. The barriers use this stack's line-up, HSE06 edges for the channel, and dielectric-dependent PBE0 edges for the vibrating glass. The channel is two mirrored halves, whose backs are capped with hydrogen and face each other across a gap.", "check_against_measurements": {"summary": "Barriers for holes were compared with 18 photoemission values from three groups, mostly of simple oxides on GaN. A change of insulator within one group's values was 0.63 eV off, against 1.03 eV for predicting no change, but among the metal oxides alone it was hardly better than predicting no change. Barriers for electrons failed the same check (1.6 eV off, no better than no change), and oxynitrides, the interface's own dipole and the other properties are unchecked.", "properties": {"barrier for holes": {"bar": "missed, with an error in a change of 0.63 eV, where 0.5 was allowed and predicting no change gives 1.03", "least_change_taken_as_resolved": "0.65 eV"}}, "failed": {"barrier for electrons": "an error in a change of 1.63 eV, against a bar of 0.50 and 1.60 for predicting no change"}}, "known_limit": "Against 12 measured cases on GaN and SiC, ten of this method's conduction edges were within about 0.8 eV, as often high as low. MgO's was about 3 eV too low, and that of an oxide of Al and Ti 1.5 eV too high. So a change in the barrier for electrons between insulators was no better than predicting none.", "caveats": ["By our own rule, a cell is partly crystallised if its cations' strongest Bragg peak is over half a perfect crystal's. Glassy ones have 0.15 to 0.4 of it, and some lie between.", "The hybrid's gaps of these glasses can miss those of real films by about 2 eV either way. Silica's is 9.9 eV against a measured 8.9 (Afanas'ev and Stesmans, 2000), and MgO's barriers on GaN are 2.3 eV for holes and 0.1 for electrons, against a measured 1.2 and 2.8 (Supardan and colleagues, 2019)."], "quench_ps": 13.8, "partly_crystallised": false, "strongest_bragg_peak_of_the_cations": 0.238, "barriers_ev": {"electrons": 1.684, "holes": 0.589}, "r2scan_gap_at_one_k_point_ev": 1.912, "largest_force_left_ev_angstrom": 0.144, "structure_from_learned_potential": {"lattice_angstrom": [[9.567, 5.524, 0.0], [-9.567, 5.524, 0.0], [0.0, 0.0, 50.792]], "sites_fractional": [["Ga", 0.9961, 0.4953, 0.5511], ["Ga", 0.1667, 0.8339, 0.5502], ["Ga", 0.9925, 0.0016, 0.5519], ["Ga", 0.1612, 0.3321, 0.5519], ["Ga", 0.3292, 0.6626, 0.5535], ["Ga", 0.3228, 0.1611, 0.5524], ["Ga", 0.4921, 0.4942, 0.5519], ["Ga", 0.6618, 0.8344, 0.5521], ["Ga", 0.4971, 0.0033, 0.5525], ["Ga", 0.6656, 0.3332, 0.5512], ["Ga", 0.8341, 0.6683, 0.5526], ["Ga", 0.8282, 0.1666, 0.5525], ["N", 0.1637, 0.6627, 0.5395], ["N", 0.3313, 0.0001, 0.5392], ["N", 0.1602, 0.1666, 0.539], ["N", 0.3283, 0.4981, 0.5389], ["N", 0.493, 0.8328, 0.5408], ["N", 0.4945, 0.3276, 0.5403], ["N", 0.6636, 0.6648, 0.5414], ["N", 0.8268, 0.0002, 0.539], ["N", 0.6638, 0.1658, 0.539], ["N", 0.8322, 0.5019, 0.5394], ["N", 0.9985, 0.8367, 0.5399], ["N", 0.9946, 0.3305, 0.5393], ["Ga", 0.1669, 0.6656, 0.5012], ["Ga", 0.3338, 0.0006, 0.501], ["Ga", 0.1659, 0.1669, 0.5011], ["Ga", 0.3323, 0.4998, 0.5011], ["Ga", 0.4986, 0.8332, 0.5018], ["Ga", 0.499, 0.3321, 0.5015], ["Ga", 0.6664, 0.6665, 0.5018], ["Ga", 0.8327, 0.0005, 0.5011], ["Ga", 0.6667, 0.1662, 0.501], ["Ga", 0.8335, 0.5004, 0.5011], ["Ga", 0.9997, 0.8341, 0.5012], ["Ga", 0.9993, 0.3326, 0.501], ["N", 0.0, 0.5, 0.4887], ["N", 0.1667, 0.8333, 0.4887], ["N", 0.0, 0.0, 0.4887], ["N", 0.1667, 0.3333, 0.4887], ["N", 0.3333, 0.6667, 0.4887], ["N", 0.3333, 0.1667, 0.4887], ["N", 0.5, 0.5, 0.4887], ["N", 0.6667, 0.8333, 0.4887], ["N", 0.5, 0.0, 0.4887], ["N", 0.6667, 0.3333, 0.4887], ["N", 0.8333, 0.6667, 0.4887], ["N", 0.8333, 0.1667, 0.4887], ["Ga", 0.0, 0.5, 0.4501], ["Ga", 0.1667, 0.8333, 0.4501], ["Ga", 0.0, 0.0, 0.4501], ["Ga", 0.1667, 0.3333, 0.4501], ["Ga", 0.3333, 0.6667, 0.4501], ["Ga", 0.3333, 0.1667, 0.4501], ["Ga", 0.5, 0.5, 0.4501], ["Ga", 0.6667, 0.8333, 0.4501], ["Ga", 0.5, 0.0, 0.4501], ["Ga", 0.6667, 0.3333, 0.4501], ["Ga", 0.8333, 0.6667, 0.4501], ["Ga", 0.8333, 0.1667, 0.4501], ["N", 0.1667, 0.6667, 0.4375], ["N", 0.3333, 1.0, 0.4375], ["N", 0.1667, 0.1667, 0.4375], ["N", 0.3333, 0.5, 0.4375], ["N", 0.5, 0.8333, 0.4375], ["N", 0.5, 0.3333, 0.4375], ["N", 0.6667, 0.6667, 0.4375], ["N", 0.8333, 1.0, 0.4375], ["N", 0.6667, 0.1667, 0.4375], ["N", 0.8333, 0.5, 0.4375], ["N", 0.0, 0.8333, 0.4375], ["N", 1.0, 0.3333, 0.4375], ["Ga", 0.1667, 0.6667, 0.399], ["Ga", 0.3333, 1.0, 0.399], ["Ga", 0.1667, 0.1667, 0.399], ["Ga", 0.3333, 0.5, 0.399], ["Ga", 0.5, 0.8333, 0.399], ["Ga", 0.5, 0.3333, 0.399], ["Ga", 0.6667, 0.6667, 0.399], ["Ga", 0.8333, 1.0, 0.399], ["Ga", 0.6667, 0.1667, 0.399], ["Ga", 0.8333, 0.5, 0.399], ["Ga", 0.0, 0.8333, 0.399], ["Ga", 1.0, 0.3333, 0.399], ["N", 0.0, 0.5, 0.3864], ["N", 0.1667, 0.8333, 0.3864], ["N", 0.0, 0.0, 0.3864], ["N", 0.1667, 0.3333, 0.3864], ["N", 0.3333, 0.6667, 0.3864], ["N", 0.3333, 0.1667, 0.3864], ["N", 0.5, 0.5, 0.3864], ["N", 0.6667, 0.8333, 0.3864], ["N", 0.5, 0.0, 0.3864], ["N", 0.6667, 0.3333, 0.3864], ["N", 0.8333, 0.6667, 0.3864], ["N", 0.8333, 0.1667, 0.3864], ["Ga", 0.0, 0.5, 0.3479], ["Ga", 0.1667, 0.8333, 0.3479], ["Ga", 0.0, 0.0, 0.3479], ["Ga", 0.1667, 0.3333, 0.3479], ["Ga", 0.3333, 0.6667, 0.3479], ["Ga", 0.3333, 0.1667, 0.3479], ["Ga", 0.5, 0.5, 0.3479], ["Ga", 0.6667, 0.8333, 0.3479], ["Ga", 0.5, 0.0, 0.3479], ["Ga", 0.6667, 0.3333, 0.3479], ["Ga", 0.8333, 0.6667, 0.3479], ["Ga", 0.8333, 0.1667, 0.3479], ["N", 0.1667, 0.6667, 0.3353], ["N", 0.3333, 1.0, 0.3353], ["N", 0.1667, 0.1667, 0.3353], ["N", 0.3333, 0.5, 0.3353], ["N", 0.5, 0.8333, 0.3353], ["N", 0.5, 0.3333, 0.3353], ["N", 0.6667, 0.6667, 0.3353], ["N", 0.8333, 1.0, 0.3353], ["N", 0.6667, 0.1667, 0.3353], ["N", 0.8333, 0.5, 0.3353], ["N", 0.0, 0.8333, 0.3353], ["N", 1.0, 0.3333, 0.3353], ["H", 0.3333, 1.0, 0.3152], ["H", 0.1667, 0.1667, 0.3152], ["H", 0.3333, 0.5, 0.3152], ["H", 0.5, 0.8333, 0.3152], ["H", 0.6667, 0.6667, 0.3152], ["H", 0.6667, 0.1667, 0.3152], ["H", 0.8333, 0.5, 0.3152], ["H", 0.0, 0.8333, 0.3152], ["H", 1.0, 0.3333, 0.3152], ["Ga", 0.0028, 0.5041, 0.9993], ["Ga", 0.1726, 0.8359, 0.9998], ["Ga", 0.002, 0.001, 0.0065], ["Ga", 0.1705, 0.3389, 0.9995], ["Ga", 0.3349, 0.6677, 0.0024], ["Ga", 0.3391, 0.1711, 0.9982], ["Ga", 0.5005, 0.5008, 0.0016], ["Ga", 0.6673, 0.8338, 0.002], ["Ga", 0.5014, 0.999, 0.9989], ["Ga", 0.6696, 0.3376, 0.9992], ["Ga", 0.8342, 0.6656, 0.9984], ["Ga", 0.8403, 0.171, 0.9987], ["N", 0.1685, 0.6692, 0.0132], ["N", 0.3371, 0.0039, 0.0116], ["N", 0.1699, 0.1696, 0.0115], ["N", 0.3345, 0.5004, 0.0142], ["N", 0.502, 0.8356, 0.0137], ["N", 0.5021, 0.3343, 0.0131], ["N", 0.6709, 0.6683, 0.0124], ["N", 0.8359, 0.0032, 0.0131], ["N", 0.6704, 0.1678, 0.0107], ["N", 0.8356, 0.502, 0.0125], ["N", 0.0023, 0.8336, 0.0124], ["N", 0.0034, 0.3375, 0.012], ["Ga", 0.1664, 0.6665, 0.0513], ["Ga", 0.3342, 0.0008, 0.0505], ["Ga", 0.1696, 0.1693, 0.0513], ["Ga", 0.3336, 0.5, 0.0518], ["Ga", 0.4998, 0.8339, 0.0516], ["Ga", 0.5006, 0.3332, 0.0511], ["Ga", 0.6676, 0.6664, 0.0511], ["Ga", 0.8324, 0.001, 0.052], ["Ga", 0.6671, 0.167, 0.0501], ["Ga", 0.8335, 0.4999, 0.0507], ["Ga", 0.0, 0.8312, 0.0515], ["Ga", 0.0006, 0.3344, 0.0506], ["N", 0.0, 0.5, 0.0637], ["N", 0.1667, 0.8333, 0.0637], ["N", 0.0, 0.0, 0.0637], ["N", 0.1667, 0.3333, 0.0637], ["N", 0.3333, 0.6667, 0.0637], ["N", 0.3333, 0.1667, 0.0637], ["N", 0.5, 0.5, 0.0637], ["N", 0.6667, 0.8333, 0.0637], ["N", 0.5, 0.0, 0.0637], ["N", 0.6667, 0.3333, 0.0637], ["N", 0.8333, 0.6667, 0.0637], ["N", 0.8333, 0.1667, 0.0637], ["Ga", 0.0, 0.5, 0.1023], ["Ga", 0.1667, 0.8333, 0.1023], ["Ga", 0.0, 0.0, 0.1023], ["Ga", 0.1667, 0.3333, 0.1023], ["Ga", 0.3333, 0.6667, 0.1023], ["Ga", 0.3333, 0.1667, 0.1023], ["Ga", 0.5, 0.5, 0.1023], ["Ga", 0.6667, 0.8333, 0.1023], ["Ga", 0.5, 0.0, 0.1023], ["Ga", 0.6667, 0.3333, 0.1023], ["Ga", 0.8333, 0.6667, 0.1023], ["Ga", 0.8333, 0.1667, 0.1023], ["N", 0.1667, 0.6667, 0.1149], ["N", 0.3333, 1.0, 0.1149], ["N", 0.1667, 0.1667, 0.1149], ["N", 0.3333, 0.5, 0.1149], ["N", 0.5, 0.8333, 0.1149], ["N", 0.5, 0.3333, 0.1149], ["N", 0.6667, 0.6667, 0.1149], ["N", 0.8333, 1.0, 0.1149], ["N", 0.6667, 0.1667, 0.1149], ["N", 0.8333, 0.5, 0.1149], ["N", 0.0, 0.8333, 0.1149], ["N", 1.0, 0.3333, 0.1149], ["Ga", 0.1667, 0.6667, 0.1534], ["Ga", 0.3333, 1.0, 0.1534], ["Ga", 0.1667, 0.1667, 0.1534], ["Ga", 0.3333, 0.5, 0.1534], ["Ga", 0.5, 0.8333, 0.1534], ["Ga", 0.5, 0.3333, 0.1534], ["Ga", 0.6667, 0.6667, 0.1534], ["Ga", 0.8333, 1.0, 0.1534], ["Ga", 0.6667, 0.1667, 0.1534], ["Ga", 0.8333, 0.5, 0.1534], ["Ga", 0.0, 0.8333, 0.1534], ["Ga", 1.0, 0.3333, 0.1534], ["N", 0.0, 0.5, 0.166], ["N", 0.1667, 0.8333, 0.166], ["N", 0.0, 0.0, 0.166], ["N", 0.1667, 0.3333, 0.166], ["N", 0.3333, 0.6667, 0.166], ["N", 0.3333, 0.1667, 0.166], ["N", 0.5, 0.5, 0.166], ["N", 0.6667, 0.8333, 0.166], ["N", 0.5, 0.0, 0.166], ["N", 0.6667, 0.3333, 0.166], ["N", 0.8333, 0.6667, 0.166], ["N", 0.8333, 0.1667, 0.166], ["Ga", 0.0, 0.5, 0.2045], ["Ga", 0.1667, 0.8333, 0.2045], ["Ga", 0.0, 0.0, 0.2045], ["Ga", 0.1667, 0.3333, 0.2045], ["Ga", 0.3333, 0.6667, 0.2045], ["Ga", 0.3333, 0.1667, 0.2045], ["Ga", 0.5, 0.5, 0.2045], ["Ga", 0.6667, 0.8333, 0.2045], ["Ga", 0.5, 0.0, 0.2045], ["Ga", 0.6667, 0.3333, 0.2045], ["Ga", 0.8333, 0.6667, 0.2045], ["Ga", 0.8333, 0.1667, 0.2045], ["N", 0.1667, 0.6667, 0.2171], ["N", 0.3333, 1.0, 0.2171], ["N", 0.1667, 0.1667, 0.2171], ["N", 0.3333, 0.5, 0.2171], ["N", 0.5, 0.8333, 0.2171], ["N", 0.5, 0.3333, 0.2171], ["N", 0.6667, 0.6667, 0.2171], ["N", 0.8333, 1.0, 0.2171], ["N", 0.6667, 0.1667, 0.2171], ["N", 0.8333, 0.5, 0.2171], ["N", 0.0, 0.8333, 0.2171], ["N", 1.0, 0.3333, 0.2171], ["H", 0.3333, 1.0, 0.2372], ["H", 0.1667, 0.1667, 0.2372], ["H", 0.3333, 0.5, 0.2372], ["H", 0.5, 0.8333, 0.2372], ["H", 0.6667, 0.6667, 0.2372], ["H", 0.6667, 0.1667, 0.2372], ["H", 0.8333, 0.5, 0.2372], ["H", 0.0, 0.8333, 0.2372], ["H", 1.0, 0.3333, 0.2372], ["O", 0.1088, 0.1058, 0.715], ["Nb", 0.5096, 0.3301, 0.9428], ["O", 0.5427, 0.704, 0.8709], ["O", 0.8226, 0.1835, 0.5894], ["O", 0.6155, 0.3845, 0.7401], ["Nb", 0.4469, 0.3519, 0.6499], ["O", 0.1415, 0.3258, 0.5886], ["O", 0.9608, 0.0727, 0.9101], ["Nb", 0.2033, 0.2225, 0.7393], ["O", 0.6883, 0.0592, 0.9211], ["O", 0.2953, 0.2378, 0.7827], ["O", 0.8226, 0.8044, 0.7915], ["Sc", 0.4693, 0.3067, 0.7087], ["O", 0.9731, 0.1622, 0.6276], ["Nb", 0.5633, 0.6018, 0.8116], ["O", 0.0586, 0.419, 0.8625], ["O", 0.5445, 0.7814, 0.8165], ["Nb", 0.5946, 0.6596, 0.9018], ["Nb", 0.0151, 0.6863, 0.9452], ["O", 0.2725, 0.2823, 0.6264], ["O", 0.8849, 0.4844, 0.6915], ["O", 0.4447, 0.4587, 0.5866], ["O", 0.2202, 0.629, 0.7658], ["Nb", 0.3261, 0.4846, 0.6094], ["O", 0.3449, 0.3747, 0.7208], ["O", 0.8339, 0.3397, 0.6356], ["Nb", 0.3853, 0.7226, 0.7878], ["O", 0.9479, 0.3373, 0.9116], ["O", 0.046, 0.6213, 0.911], ["O", 0.3443, 0.2306, 0.6743], ["O", 0.7878, 0.124, 0.7902], ["Nb", 0.9149, 0.7827, 0.6507], ["O", 0.6881, 0.1579, 0.7363], ["Nb", 0.117, 0.5181, 0.8935], ["O", 0.4772, 0.481, 0.9185], ["O", 0.4688, 0.6232, 0.7775], ["Sc", 0.7693, 0.3564, 0.7257], ["O", 0.1886, 0.254, 0.8352], ["O", 0.934, 0.0357, 0.8172], ["O", 0.2288, 0.4731, 0.9145], ["Nb", 0.906, 0.8762, 0.9], ["O", 0.6708, 0.868, 0.5876], ["Nb", 0.0258, 0.6675, 0.6038], ["O", 0.6993, 0.9285, 0.7579], ["Sc", 0.1857, 0.4338, 0.8337], ["O", 0.331, 0.6303, 0.5893], ["O", 0.0797, 0.3768, 0.8001], ["O", 0.5683, 0.4534, 0.7922], ["Nb", 0.9839, 0.3325, 0.6165], ["O", 0.9103, 0.431, 0.7546], ["O", 0.6775, 0.8571, 0.9661], ["O", 0.6623, 0.3554, 0.9635], ["O", 0.0016, 0.4903, 0.5893], ["O", 0.7996, 0.8615, 0.6363], ["O", 0.2718, 0.6625, 0.8748], ["Nb", 0.755, 0.4161, 0.6667], ["O", 0.8797, 0.6785, 0.5885], ["O", 0.9731, 0.692, 0.8252], ["Nb", 0.7844, 0.9849, 0.6137], ["O", 0.7633, 0.6694, 0.8948], ["O", 0.7972, 0.5832, 0.6453], ["O", 0.033, 0.0874, 0.7697], ["O", 0.0075, 0.5358, 0.9638], ["O", 0.9607, 0.0167, 0.5878], ["Nb", 0.6388, 0.063, 0.7674], ["Nb", 0.5793, 0.8913, 0.9413], ["O", 0.5563, 0.181, 0.7823], ["O", 0.1631, 0.8248, 0.9637], ["O", 0.4071, 0.5109, 0.8313], ["O", 0.487, 0.4979, 0.9654], ["O", 0.95, 0.8858, 0.8645], ["O", 0.859, 0.6768, 0.9623], ["O", 0.497, 0.9643, 0.9629], ["Nb", 0.8495, 0.9807, 0.7822], ["O", 0.3457, 0.6587, 0.9664], ["Nb", 0.0717, 0.4422, 0.767], ["O", 0.6398, 0.2744, 0.6908], ["Nb", 0.9191, 0.8112, 0.8276], ["O", 0.1986, 0.3669, 0.9637], ["O", 0.5499, 0.2654, 0.6341], ["Nb", 0.1358, 0.1318, 0.808], ["O", 0.0188, 0.8444, 0.9204], ["O", 0.0583, 0.725, 0.6376], ["O", 0.5212, 0.2535, 0.9143], ["O", 0.5103, 0.0569, 0.588], ["Nb", 0.4902, 0.2906, 0.7701], ["Nb", 0.4274, 0.7592, 0.8499], ["O", 0.6727, 0.0493, 0.6288], ["O", 0.1737, 0.8046, 0.586], ["Nb", 0.6362, 0.1906, 0.6105], ["O", 0.1075, 0.337, 0.7444], ["O", 0.9296, 0.8078, 0.6835], ["O", 0.3567, 0.1928, 0.9624], ["O", 0.079, 0.9681, 0.6336], ["O", 0.127, 0.9694, 0.8171], ["O", 0.8833, 0.1727, 0.9635], ["O", 0.3668, 0.1768, 0.7403], ["O", 0.2473, 0.1059, 0.5859], ["O", 0.7242, 0.8439, 0.916], ["O", 0.4537, 0.9025, 0.7747], ["Nb", 0.3416, 0.5172, 0.9457], ["Nb", 0.1288, 0.1118, 0.6112], ["O", 0.4682, 0.718, 0.9233], ["O", 0.2804, 0.6613, 0.8205], ["O", 0.6914, 0.337, 0.5869], ["O", 0.4767, 0.9303, 0.8539], ["O", 0.7162, 0.6717, 0.8341], ["Nb", 0.8822, 0.1701, 0.9268], ["O", 0.1473, 0.4602, 0.6306], ["O", 0.5888, 0.4541, 0.6751], ["O", 0.4408, 0.5256, 0.6389]]}, "structure_after_r2scan": {"lattice_angstrom": [[9.567, 5.524, 0.0], [-9.567, 5.524, 0.0], [0.0, 0.0, 50.792]], "sites_fractional": [["Ga", 0.9978, 0.4961, 0.5515], ["Ga", 0.1684, 0.8349, 0.5506], ["Ga", 0.994, 0.0024, 0.5521], ["Ga", 0.163, 0.3329, 0.5522], ["Ga", 0.3309, 0.6636, 0.5539], ["Ga", 0.3247, 0.1622, 0.5526], ["Ga", 0.4935, 0.4948, 0.5524], ["Ga", 0.6635, 0.8353, 0.5524], ["Ga", 0.4986, 0.0042, 0.5529], ["Ga", 0.6674, 0.3339, 0.5515], ["Ga", 0.8357, 0.669, 0.5531], ["Ga", 0.8298, 0.1674, 0.5527], ["N", 0.1652, 0.6636, 0.5397], ["N", 0.3331, 0.0011, 0.5394], ["N", 0.1617, 0.1672, 0.5392], ["N", 0.33, 0.4989, 0.5392], ["N", 0.4949, 0.8338, 0.541], ["N", 0.4963, 0.3286, 0.5404], ["N", 0.6651, 0.6656, 0.5416], ["N", 0.8283, 0.0011, 0.5391], ["N", 0.6654, 0.1666, 0.5392], ["N", 0.8339, 0.5027, 0.5396], ["N", 0.9999, 0.8374, 0.5401], ["N", 0.9964, 0.3314, 0.5395], ["Ga", 0.1671, 0.6657, 0.5013], ["Ga", 0.3341, 0.0007, 0.5012], ["Ga", 0.166, 0.167, 0.5012], ["Ga", 0.3325, 0.4999, 0.5013], ["Ga", 0.4987, 0.8334, 0.502], ["Ga", 0.4992, 0.3323, 0.5017], ["Ga", 0.6666, 0.6665, 0.502], ["Ga", 0.8329, 0.0007, 0.5012], ["Ga", 0.6667, 0.1663, 0.5012], ["Ga", 0.8337, 0.5006, 0.5012], ["Ga", 0.9999, 0.8342, 0.5014], ["Ga", 0.9996, 0.3327, 0.5012], ["N", 0.0, 0.5, 0.4887], ["N", 0.1667, 0.8333, 0.4887], ["N", 0.0, 0.0, 0.4887], ["N", 0.1667, 0.3333, 0.4887], ["N", 0.3333, 0.6667, 0.4887], ["N", 0.3333, 0.1667, 0.4887], ["N", 0.5, 0.5, 0.4887], ["N", 0.6667, 0.8333, 0.4887], ["N", 0.5, 0.0, 0.4887], ["N", 0.6667, 0.3333, 0.4887], ["N", 0.8333, 0.6667, 0.4887], ["N", 0.8333, 0.1667, 0.4887], ["Ga", 0.0, 0.5, 0.4501], ["Ga", 0.1667, 0.8333, 0.4501], ["Ga", 0.0, 0.0, 0.4501], ["Ga", 0.1667, 0.3333, 0.4501], ["Ga", 0.3333, 0.6667, 0.4501], ["Ga", 0.3333, 0.1667, 0.4501], ["Ga", 0.5, 0.5, 0.4501], ["Ga", 0.6667, 0.8333, 0.4501], ["Ga", 0.5, 0.0, 0.4501], ["Ga", 0.6667, 0.3333, 0.4501], ["Ga", 0.8333, 0.6667, 0.4501], ["Ga", 0.8333, 0.1667, 0.4501], ["N", 0.1667, 0.6667, 0.4375], ["N", 0.3333, 1.0, 0.4375], ["N", 0.1667, 0.1667, 0.4375], ["N", 0.3333, 0.5, 0.4375], ["N", 0.5, 0.8333, 0.4375], ["N", 0.5, 0.3333, 0.4375], ["N", 0.6667, 0.6667, 0.4375], ["N", 0.8333, 1.0, 0.4375], ["N", 0.6667, 0.1667, 0.4375], ["N", 0.8333, 0.5, 0.4375], ["N", 0.0, 0.8333, 0.4375], ["N", 1.0, 0.3333, 0.4375], ["Ga", 0.1667, 0.6667, 0.399], ["Ga", 0.3333, 1.0, 0.399], ["Ga", 0.1667, 0.1667, 0.399], ["Ga", 0.3333, 0.5, 0.399], ["Ga", 0.5, 0.8333, 0.399], ["Ga", 0.5, 0.3333, 0.399], ["Ga", 0.6667, 0.6667, 0.399], ["Ga", 0.8333, 1.0, 0.399], ["Ga", 0.6667, 0.1667, 0.399], ["Ga", 0.8333, 0.5, 0.399], ["Ga", 0.0, 0.8333, 0.399], ["Ga", 1.0, 0.3333, 0.399], ["N", 0.0, 0.5, 0.3864], ["N", 0.1667, 0.8333, 0.3864], ["N", 0.0, 0.0, 0.3864], ["N", 0.1667, 0.3333, 0.3864], ["N", 0.3333, 0.6667, 0.3864], ["N", 0.3333, 0.1667, 0.3864], ["N", 0.5, 0.5, 0.3864], ["N", 0.6667, 0.8333, 0.3864], ["N", 0.5, 0.0, 0.3864], ["N", 0.6667, 0.3333, 0.3864], ["N", 0.8333, 0.6667, 0.3864], ["N", 0.8333, 0.1667, 0.3864], ["Ga", 0.0, 0.5, 0.3479], ["Ga", 0.1667, 0.8333, 0.3479], ["Ga", 0.0, 0.0, 0.3479], ["Ga", 0.1667, 0.3333, 0.3479], ["Ga", 0.3333, 0.6667, 0.3479], ["Ga", 0.3333, 0.1667, 0.3479], ["Ga", 0.5, 0.5, 0.3479], ["Ga", 0.6667, 0.8333, 0.3479], ["Ga", 0.5, 0.0, 0.3479], ["Ga", 0.6667, 0.3333, 0.3479], ["Ga", 0.8333, 0.6667, 0.3479], ["Ga", 0.8333, 0.1667, 0.3479], ["N", 0.1667, 0.6667, 0.3353], ["N", 0.3333, 1.0, 0.3353], ["N", 0.1667, 0.1667, 0.3353], ["N", 0.3333, 0.5, 0.3353], ["N", 0.5, 0.8333, 0.3353], ["N", 0.5, 0.3333, 0.3353], ["N", 0.6667, 0.6667, 0.3353], ["N", 0.8333, 1.0, 0.3353], ["N", 0.6667, 0.1667, 0.3353], ["N", 0.8333, 0.5, 0.3353], ["N", 0.0, 0.8333, 0.3353], ["N", 1.0, 0.3333, 0.3353], ["H", 0.3333, 1.0, 0.3152], ["H", 0.1667, 0.1667, 0.3152], ["H", 0.3333, 0.5, 0.3152], ["H", 0.5, 0.8333, 0.3152], ["H", 0.6667, 0.6667, 0.3152], ["H", 0.6667, 0.1667, 0.3152], ["H", 0.8333, 0.5, 0.3152], ["H", 0.0, 0.8333, 0.3152], ["H", 1.0, 0.3333, 0.3152], ["Ga", 0.0022, 0.5018, 0.9994], ["Ga", 0.1718, 0.8332, 0.9991], ["Ga", 0.0013, 1.0, 0.0058], ["Ga", 0.1696, 0.3383, 0.9999], ["Ga", 0.3367, 0.6666, 0.0012], ["Ga", 0.338, 0.1693, 0.9983], ["Ga", 0.4994, 0.4983, 0.0011], ["Ga", 0.6669, 0.8316, 0.0021], ["Ga", 0.5007, 0.9964, 0.999], ["Ga", 0.6682, 0.3356, 0.999], ["Ga", 0.8343, 0.6632, 0.998], ["Ga", 0.8392, 0.1686, 0.9991], ["N", 0.1699, 0.6677, 0.0128], ["N", 0.3358, 0.0015, 0.0115], ["N", 0.1693, 0.1686, 0.0117], ["N", 0.335, 0.5002, 0.0141], ["N", 0.5021, 0.8337, 0.0139], ["N", 0.5012, 0.3324, 0.0132], ["N", 0.6706, 0.6656, 0.0123], ["N", 0.835, 0.0006, 0.0134], ["N", 0.6694, 0.1661, 0.0108], ["N", 0.8349, 0.4998, 0.0125], ["N", 0.0023, 0.8325, 0.012], ["N", 0.0021, 0.3354, 0.0124], ["Ga", 0.167, 0.6664, 0.0509], ["Ga", 0.3339, 0.0004, 0.0503], ["Ga", 0.1693, 0.1691, 0.0512], ["Ga", 0.3338, 0.5004, 0.0516], ["Ga", 0.4995, 0.8335, 0.0516], ["Ga", 0.5005, 0.3332, 0.051], ["Ga", 0.6674, 0.6658, 0.0508], ["Ga", 0.8323, 0.0006, 0.0519], ["Ga", 0.6668, 0.1668, 0.05], ["Ga", 0.8332, 0.4996, 0.0506], ["Ga", 0.0, 0.831, 0.0512], ["Ga", 0.0004, 0.3343, 0.0507], ["N", 0.0, 0.5, 0.0637], ["N", 0.1667, 0.8333, 0.0637], ["N", 0.0, 0.0, 0.0637], ["N", 0.1667, 0.3333, 0.0637], ["N", 0.3333, 0.6667, 0.0637], ["N", 0.3333, 0.1667, 0.0637], ["N", 0.5, 0.5, 0.0637], ["N", 0.6667, 0.8333, 0.0637], ["N", 0.5, 0.0, 0.0637], ["N", 0.6667, 0.3333, 0.0637], ["N", 0.8333, 0.6667, 0.0637], ["N", 0.8333, 0.1667, 0.0637], ["Ga", 0.0, 0.5, 0.1023], ["Ga", 0.1667, 0.8333, 0.1023], ["Ga", 0.0, 0.0, 0.1023], ["Ga", 0.1667, 0.3333, 0.1023], ["Ga", 0.3333, 0.6667, 0.1023], ["Ga", 0.3333, 0.1667, 0.1023], ["Ga", 0.5, 0.5, 0.1023], ["Ga", 0.6667, 0.8333, 0.1023], ["Ga", 0.5, 0.0, 0.1023], ["Ga", 0.6667, 0.3333, 0.1023], ["Ga", 0.8333, 0.6667, 0.1023], ["Ga", 0.8333, 0.1667, 0.1023], ["N", 0.1667, 0.6667, 0.1149], ["N", 0.3333, 1.0, 0.1149], ["N", 0.1667, 0.1667, 0.1149], ["N", 0.3333, 0.5, 0.1149], ["N", 0.5, 0.8333, 0.1149], ["N", 0.5, 0.3333, 0.1149], ["N", 0.6667, 0.6667, 0.1149], ["N", 0.8333, 1.0, 0.1149], ["N", 0.6667, 0.1667, 0.1149], ["N", 0.8333, 0.5, 0.1149], ["N", 0.0, 0.8333, 0.1149], ["N", 1.0, 0.3333, 0.1149], ["Ga", 0.1667, 0.6667, 0.1534], ["Ga", 0.3333, 1.0, 0.1534], ["Ga", 0.1667, 0.1667, 0.1534], ["Ga", 0.3333, 0.5, 0.1534], ["Ga", 0.5, 0.8333, 0.1534], ["Ga", 0.5, 0.3333, 0.1534], ["Ga", 0.6667, 0.6667, 0.1534], ["Ga", 0.8333, 1.0, 0.1534], ["Ga", 0.6667, 0.1667, 0.1534], ["Ga", 0.8333, 0.5, 0.1534], ["Ga", 0.0, 0.8333, 0.1534], ["Ga", 1.0, 0.3333, 0.1534], ["N", 0.0, 0.5, 0.166], ["N", 0.1667, 0.8333, 0.166], ["N", 0.0, 0.0, 0.166], ["N", 0.1667, 0.3333, 0.166], ["N", 0.3333, 0.6667, 0.166], ["N", 0.3333, 0.1667, 0.166], ["N", 0.5, 0.5, 0.166], ["N", 0.6667, 0.8333, 0.166], ["N", 0.5, 0.0, 0.166], ["N", 0.6667, 0.3333, 0.166], ["N", 0.8333, 0.6667, 0.166], ["N", 0.8333, 0.1667, 0.166], ["Ga", 0.0, 0.5, 0.2045], ["Ga", 0.1667, 0.8333, 0.2045], ["Ga", 0.0, 0.0, 0.2045], ["Ga", 0.1667, 0.3333, 0.2045], ["Ga", 0.3333, 0.6667, 0.2045], ["Ga", 0.3333, 0.1667, 0.2045], ["Ga", 0.5, 0.5, 0.2045], ["Ga", 0.6667, 0.8333, 0.2045], ["Ga", 0.5, 0.0, 0.2045], ["Ga", 0.6667, 0.3333, 0.2045], ["Ga", 0.8333, 0.6667, 0.2045], ["Ga", 0.8333, 0.1667, 0.2045], ["N", 0.1667, 0.6667, 0.2171], ["N", 0.3333, 1.0, 0.2171], ["N", 0.1667, 0.1667, 0.2171], ["N", 0.3333, 0.5, 0.2171], ["N", 0.5, 0.8333, 0.2171], ["N", 0.5, 0.3333, 0.2171], ["N", 0.6667, 0.6667, 0.2171], ["N", 0.8333, 1.0, 0.2171], ["N", 0.6667, 0.1667, 0.2171], ["N", 0.8333, 0.5, 0.2171], ["N", 0.0, 0.8333, 0.2171], ["N", 1.0, 0.3333, 0.2171], ["H", 0.3333, 1.0, 0.2372], ["H", 0.1667, 0.1667, 0.2372], ["H", 0.3333, 0.5, 0.2372], ["H", 0.5, 0.8333, 0.2372], ["H", 0.6667, 0.6667, 0.2372], ["H", 0.6667, 0.1667, 0.2372], ["H", 0.8333, 0.5, 0.2372], ["H", 0.0, 0.8333, 0.2372], ["H", 1.0, 0.3333, 0.2372], ["O", 0.0983, 0.088, 0.715], ["Nb", 0.5027, 0.3182, 0.9422], ["O", 0.5401, 0.7041, 0.87], ["O", 0.8273, 0.1852, 0.5896], ["O", 0.6078, 0.3795, 0.7402], ["Nb", 0.4518, 0.3528, 0.6498], ["O", 0.146, 0.3272, 0.5888], ["O", 0.9504, 0.0496, 0.9128], ["Nb", 0.1933, 0.2078, 0.7386], ["O", 0.6742, 0.0328, 0.9227], ["O", 0.285, 0.232, 0.7815], ["O", 0.821, 0.8062, 0.7914], ["Sc", 0.4625, 0.3028, 0.7086], ["O", 0.9783, 0.1642, 0.6277], ["Nb", 0.5575, 0.5954, 0.8106], ["O", 0.028, 0.3771, 0.8631], ["O", 0.5347, 0.7777, 0.8154], ["Nb", 0.5858, 0.6427, 0.8996], ["Nb", 0.0155, 0.6749, 0.9443], ["O", 0.2756, 0.2851, 0.6268], ["O", 0.8835, 0.4855, 0.6925], ["O", 0.4496, 0.4599, 0.5872], ["O", 0.2108, 0.6089, 0.7647], ["Nb", 0.3298, 0.4867, 0.6096], ["O", 0.3328, 0.3635, 0.7199], ["O", 0.84, 0.3418, 0.6359], ["Nb", 0.3764, 0.7108, 0.7857], ["O", 0.9364, 0.3147, 0.913], ["O", 0.0484, 0.6032, 0.911], ["O", 0.3465, 0.2278, 0.6734], ["O", 0.7728, 0.1177, 0.7891], ["Nb", 0.9197, 0.7857, 0.6508], ["O", 0.6779, 0.1534, 0.7352], ["Nb", 0.1008, 0.4849, 0.8926], ["O", 0.4695, 0.4652, 0.9183], ["O", 0.4675, 0.616, 0.7766], ["Sc", 0.7648, 0.3546, 0.7258], ["O", 0.1873, 0.2536, 0.8359], ["O", 0.9253, 0.0458, 0.8161], ["O", 0.2182, 0.4493, 0.9144], ["Nb", 0.8955, 0.8584, 0.8997], ["O", 0.6747, 0.869, 0.5879], ["Nb", 0.0311, 0.6704, 0.6037], ["O", 0.6928, 0.9243, 0.7568], ["Sc", 0.1761, 0.4307, 0.835], ["O", 0.3355, 0.6332, 0.5896], ["O", 0.0809, 0.3603, 0.7998], ["O", 0.5596, 0.442, 0.7927], ["Nb", 0.9877, 0.3342, 0.6164], ["O", 0.8992, 0.4165, 0.756], ["O", 0.6714, 0.8435, 0.9662], ["O", 0.6552, 0.3463, 0.9634], ["O", 0.0058, 0.4922, 0.5894], ["O", 0.8045, 0.8664, 0.6369], ["O", 0.254, 0.6056, 0.8698], ["Nb", 0.7573, 0.416, 0.6669], ["O", 0.8829, 0.6798, 0.5889], ["O", 0.9666, 0.6874, 0.8267], ["Nb", 0.7903, 0.9873, 0.6138], ["O", 0.7538, 0.6518, 0.8927], ["O", 0.7996, 0.5868, 0.6468], ["O", 0.0242, 0.0829, 0.7687], ["O", 0.0071, 0.5257, 0.9638], ["O", 0.9645, 0.0181, 0.5879], ["Nb", 0.6265, 0.0543, 0.7657], ["Nb", 0.5603, 0.8653, 0.9424], ["O", 0.5415, 0.1688, 0.7819], ["O", 0.1621, 0.8143, 0.9631], ["O", 0.4039, 0.51, 0.8309], ["O", 0.483, 0.489, 0.9652], ["O", 0.9371, 0.8813, 0.8642], ["O", 0.8611, 0.6673, 0.9623], ["O", 0.4913, 0.9531, 0.9638], ["Nb", 0.8421, 0.9793, 0.7814], ["O", 0.3642, 0.6649, 0.9655], ["Nb", 0.0611, 0.4238, 0.7669], ["O", 0.6402, 0.2745, 0.6905], ["Nb", 0.9152, 0.8085, 0.827], ["O", 0.1973, 0.372, 0.9646], ["O", 0.5582, 0.2676, 0.6346], ["Nb", 0.1256, 0.137, 0.8079], ["O", 0.0096, 0.8222, 0.919], ["O", 0.0612, 0.7242, 0.6376], ["O", 0.5139, 0.2344, 0.9149], ["O", 0.514, 0.0561, 0.5885], ["Nb", 0.4807, 0.2826, 0.7699], ["Nb", 0.4157, 0.7434, 0.8477], ["O", 0.6803, 0.0535, 0.6291], ["O", 0.1793, 0.8095, 0.5863], ["Nb", 0.6408, 0.1909, 0.6106], ["O", 0.0946, 0.3224, 0.7433], ["O", 0.9366, 0.8092, 0.6837], ["O", 0.35, 0.1847, 0.9626], ["O", 0.0856, 0.9721, 0.6337], ["O", 0.1128, 0.9702, 0.8164], ["O", 0.8804, 0.1588, 0.9645], ["O", 0.3599, 0.1686, 0.7393], ["O", 0.2541, 0.1113, 0.5863], ["O", 0.7118, 0.8181, 0.9163], ["O", 0.4423, 0.8906, 0.773], ["Nb", 0.3413, 0.509, 0.9444], ["Nb", 0.1335, 0.1152, 0.6114], ["O", 0.4559, 0.6964, 0.9215], ["O", 0.269, 0.6513, 0.8181], ["O", 0.6947, 0.3373, 0.5871], ["O", 0.4373, 0.9025, 0.8556], ["O", 0.7104, 0.6697, 0.8331], ["Nb", 0.8686, 0.1467, 0.9279], ["O", 0.1504, 0.4616, 0.6308], ["O", 0.5893, 0.4543, 0.6752], ["O", 0.4424, 0.527, 0.6392]]}, "definitions": "The barrier for holes is the channel's valence edge less the insulator's, and that for electrons is the insulator's conduction edge less the channel's. By our own rule, the glass's valence edge passes over one filled level for every 20 anions, which in oxides usually puts it 0.2 to 0.7 eV under the highest, and with nitrogen can put it further. Its conduction edge passes over up to as many empty levels that are spread over fewer than ten atoms.", "run_times": ["r²SCAN and HSE06 on the channel's crystal (4 atoms): 11 s on 16 vCPUs (Intel Xeon).", "melt, quench and vibrations of the glass with PET-MAD, 6 runs (102 atoms): 826 to 1,678 s each on 4 vCPUs (AMD EPYC, Intel Xeon).", "r²SCAN relaxation of the glass in the DFT code, 6 runs (102 atoms): 285 to 1,384 s each on 16 vCPUs (AMD EPYC, Intel Xeon).", "levels of the glass in the DFT code, once with HSE06 and twice with dielectric-dependent PBE0, 6 runs (102 atoms): 397 to 755 s each on 16 vCPUs (AMD EPYC, Intel Xeon).", "melt and quench of the insulator on the channel with PET-MAD, 10 runs (279 atoms): 1,166 to 1,823 s each on 16 vCPUs (AMD EPYC).", "r²SCAN relaxation of the stack in the DFT code, 10 runs (369 atoms): 502 to 1,402 s each on 16 vCPUs (AMD EPYC, Intel Xeon)."]}